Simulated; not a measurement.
{"formula": "PtTe", "space_group": "R-3m", "property": "relaxed structure and formation energy", "method": {"name": "r²SCAN+rVV10", "program": "our DFT code", "known_error": "On layered crystals in our tests, it missed measured formation enthalpies by 0.08 eV per atom and volumes by 1.9% on average. Its competing phases and elements may have used any of our builds. Put on one zero, their energies agreed within 0.13 meV per atom in nine of ten, but about one magnetic run in fifty ended in another state."}, "notes": ["A learned potential took the relaxation's first steps, and DFT finished it. No distortion of lower symmetry was looked for, except any that an order of spins or orbitals brings, so the crystal may be unstable against one.", "The values with spin–orbit coupling rest on a further run, with no atom moved. All the others leave it out. In our tests on six compounds, our DFT code and VASP differed by 0.01 eV per atom on average in the coupling's effect on the formation energy.", "The hull is built from a list of measured and predicted phases of these elements, in the same method. Most of those were relaxed by a learned potential and then loosely by DFT, which in a few left the potential's cell as it was.", "In our tests the cohesive energies of 22 transition metals missed by 0.4 eV per atom on average, and a compound carries its elements' errors in proportion.", "The states at the Fermi level are averaged over about 0.1 eV.", "A crystal with this formula and space group has been made, but this one began from another, predicted structure, and needn't have the same arrangement of atoms.", "The formation energy is relative to fcc Pt and trigonal Te."], "structure": {"cell": {"a": 3.93, "c": 21.781}, "sites": [["Pt", "6c", 0, 0, 0.2008], ["Te", "6c", 0, 0, 0.4075]], "relaxed_in": "r²SCAN+rVV10", "before_relaxation": {"source": "a calculated one from the Alexandria database", "space_group": "R-3m", "cell": {"a": 4.008, "c": 21.717}, "sites": [["Pt", "6c", 0, 0, 0.2008], ["Te", "6c", 0, 0, 0.4086]]}}, "values": {"formation_energy_eV_per_atom": -0.326, "energy_above_hull_meV_per_atom": 41, "cohesive_energy_eV_per_atom": 4.64, "band_gap_eV": 0.0, "states_at_fermi_level_per_eV_per_atom": 0.48, "unenhanced_sommerfeld_coefficient_mJ_per_K2_per_mol_of_atoms": 1.14, "density_g_per_cm3": 11.04, "volume_Å3_per_atom": 24.27, "magnetic_order": "none", "formation_energy_with_spin_orbit_eV_per_atom": -0.301, "band_gap_with_spin_orbit_eV": 0.0, "states_at_fermi_level_with_spin_orbit_per_eV_per_atom": 0.5, "dimensions_of_bonding": 2, "is_polar": false, "nearest_neighbours_Å": {"Pt–Te": 2.6}, "neighbours": {"Pt": "3 Te at 2.60 Å and 3 Pt at 2.71 Å", "Te": "3 Pt at 2.60 Å"}, "lowest_mixture_of_other_formulas": [{"formula": "Pt5Te4", "space_group": "P2_1/c", "share_of_atoms": 0.562, "formation_energy_eV_per_atom": -0.321, "structure_is_by_analogy": true}, {"formula": "Pt3Te4", "space_group": "R-3m", "share_of_atoms": 0.438, "formation_energy_eV_per_atom": -0.408, "structure_is_from": "the Materials Project"}], "energy_above_that_mixture_meV_per_atom": 32}, "measured": ["Measured: Sommerfeld coefficient 1.5 mJ/(K² mol of atoms) (from 0.63 to 2.3 K, from the heat capacity, on a single crystal).", "Measured: band gap 0 eV (a metal, no gap).", "Measured: volume 22.65 Å³/atom (diffraction)."], "notes_on_the_results": {"notes": ["Through its 3 Te, Pt shares corners with 6 Pt (Pt–Te–Pt 98°).", "The strongest bonds, judged by their lengths, form layers, and the shortest contact between those is Te–Te at 3.95 Å.", "The crystal lies 41 meV per atom above another structure of this formula, a measured one (COD 8104022) in space group R-3m too but with its atoms arranged differently. That structure has a formation energy of −0.367 eV per atom and 22.9 Å³ per atom, and is listed with 4 atoms in its primitive cell. On its own mesh of k-points, that structure's gap is zero in r²SCAN+rVV10.", "No lower state came from starting with parallel spins."]}, "run_times": {"relaxation_and_ground_state": ["The learned potential PET-MAD, first guess at the structure, which DFT may not use (4 atoms): 15 s on 4 vCPUs (Intel Xeon).", "Our DFT code, r²SCAN+rVV10 single point, 4 runs (4 atoms): from 5 s (108 k-points, spin-polarised) to 8 s (392 k-points, spin-polarised, light settings) on 4 vCPUs (AMD EPYC), summing to 25 s.", "Our DFT code, r²SCAN+rVV10 relaxation (4 atoms, 400 k-points, 7 steps): 14 s on 4 vCPUs (AMD EPYC).", "Our DFT code, r²SCAN+rVV10 relaxation (4 atoms, 2,704 k-points, 6 steps): 22 s on 16 vCPUs (AMD EPYC).", "Our DFT code, r²SCAN+rVV10 single point with band energies (4 atoms, 500 k-points, bands at 276 k-points): 12 s on 4 vCPUs (AMD EPYC).", "Our DFT code, r²SCAN+rVV10 single point with density of states (4 atoms, 1,728 k-points): 8 s on 16 vCPUs (AMD EPYC).", "Our DFT code, r²SCAN+rVV10+SOC single point with density of states (4 atoms, 1,728 k-points): 15 s on 16 vCPUs (AMD EPYC).", "Together these used 16 vCPU-minutes."]}}